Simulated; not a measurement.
{"material": "amorphous Hf₀.₈Sr₀.₂O₁.₈ on 4H-SiC", "family": "amorphous insulators on GaN and silicon carbide", "design": {"channel": "4H-SiC", "host": "Hf", "guest": "Sr", "share": 0.2, "nitrogen": 0}, "what": "band alignment of amorphous Hf₀.₈Sr₀.₂O₁.₈ on 4H-SiC(0001)", "method": "The line-up is the mean of 10 stacks in r²SCAN, and the insulator's edges are the median of 6 vibrating cells in dielectric-dependent PBE0. All were quenched with the learned potential PET-MAD. The channel's edges are HSE06's, with spin–orbit coupling. The code is our DFT code, but for the channel's lattice and spin–orbit shift and the permittivity, which are VASP's. The interfaces are abrupt, with no interlayer. A stack has a gap if r²SCAN gives it over 0.3 eV at its one k-point. The others are averaged in, and the barriers are unsound if they are the majority. The optical permittivity is from r²SCAN in VASP.", "check_against_measurements": {"summary": "Barriers for holes were compared with 18 photoemission values from three groups, mostly of simple oxides on GaN. A change of insulator within one group's values was 0.63 eV off, against 1.03 eV for predicting no change, but among the metal oxides alone it was hardly better than predicting no change. Barriers for electrons failed the same check (1.6 eV off, no better than no change), and oxynitrides, the interface's own dipole and the other properties are unchecked.", "properties": {"barrier for holes": {"bar": "missed, with an error in a change of 0.63 eV, where 0.5 was allowed and predicting no change gives 1.03", "least_change_taken_as_resolved": "0.65 eV"}}, "failed": {"barrier for electrons": "an error in a change of 1.63 eV, against a bar of 0.50 and 1.60 for predicting no change"}}, "known_limit": "Against 12 measured cases on GaN and SiC, ten of this method's conduction edges were within about 0.8 eV, as often high as low. MgO's was about 3 eV too low, and that of an oxide of Al and Ti 1.5 eV too high. So a change in the barrier for electrons between insulators was no better than predicting none.", "caveats": ["By our own rule, a cell is partly crystallised if its cations' strongest Bragg peak is over half a perfect crystal's. Glassy ones have 0.15 to 0.4 of it, and some lie between.", "The hybrid's gaps of these glasses can miss those of real films by about 2 eV either way. Silica's is 9.9 eV against a measured 8.9 (Afanas'ev and Stesmans, 2000), and MgO's barriers on GaN are 2.3 eV for holes and 0.1 for electrons, against a measured 1.2 and 2.8 (Supardan and colleagues, 2019)."], "against_photoemission": "This very pair wasn't compared. In the check's HfO₂ on 4H-SiC, the insulator's conduction edge over the channel's valence edge is 0.23 eV above one group's measured value, and the barrier for holes is 0.57 eV above one group's measured value. This design may miss by another amount.", "percent_of_stacks_with_a_gap": 100.0, "channel_gap_ev": 3.137, "values": {"electron_barrier_ev": 0.887, "hole_barrier_ev": 2.313, "insulator_gap_ev": 6.337, "density_g_cm3": 7.828, "optical_permittivity": 3.767}, "standard_errors_of_sampling": {"electron_barrier_ev": 0.173, "hole_barrier_ev": 0.161, "insulator_gap_ev": 0.062, "density_g_cm3": 0.099, "optical_permittivity": 0.057}, "partly_crystallised_but_counted_with_the_rest": {"stacks": "0 of 10", "cells_of_the_glass": "0 of 6"}, "definitions": "The barrier for holes is the channel's valence edge less the insulator's, and that for electrons is the insulator's conduction edge less the channel's. By our own rule, the glass's valence edge passes over one filled level for every 20 anions, which in oxides usually puts it 0.2 to 0.7 eV under the highest, and with nitrogen can put it further. Its conduction edge passes over up to as many empty levels that are spread over fewer than ten atoms.", "run_times": ["r²SCAN and HSE06 on the channel's crystal in our DFT code (8 atoms): 8 s on 16 vCPUs (Intel Xeon).", "melt, quench and vibrations of the glass with PET-MAD, 6 runs (98 atoms): 1,876 to 2,606 s each on 4 vCPUs (AMD EPYC).", "r²SCAN relaxation of the glass in our DFT code, 6 runs (98 atoms): 123 to 429 s each on 16 vCPUs (AMD EPYC, Intel Xeon).", "levels of the glass in our DFT code, once with HSE06 and twice with dielectric-dependent PBE0, 6 runs (98 atoms): 647 to 1,351 s each on 16 vCPUs (AMD EPYC, Intel Xeon).", "melt and quench of the insulator on the channel with PET-MAD, 10 runs (278 atoms): 771 to 1,670 s each on 16 vCPUs (AMD EPYC, Intel Xeon).", "r²SCAN relaxation of the stack in our DFT code, 10 runs (374 atoms): 268 to 513 s each on 16 vCPUs (AMD EPYC, Intel Xeon)."]}